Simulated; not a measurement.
{"formula": "MnB", "space_group": "Cmcm", "property": "dilute substitutional solute", "of": {"solute": "Sr", "on_the_site_of": "Mn"}, "method": {"name": "r²SCAN supercell, relaxed in a fixed cell and corrected for its strain", "program": "dft", "known_error": "In pure non-magnetic metals, plain r²SCAN missed 22 measured heats of solution by 0.13 eV on average and up to 0.5, 32 changes of volume by 0.6 Å³ and up to 3.8, with transition metals' the worst, and 18 bindings with a vacancy by 0.07 eV and up to 0.2, and all three heats at saturation were 0.3 to 0.7 eV too high; no compound was checked; no magnet was checked in this functional."}, "notes": ["One atom of Sr took the place of one of Mn in a ferromagnetic supercell of 96 atoms that repeats every 9.7 Å, and the atoms were relaxed in the fixed cell.", "The remaining notes are on the crystal's structure and ground state.", "r²SCAN can give a metal moments that are too large, or that the real one lacks, and can choose the wrong order."], "structure": {"cell": {"a": 2.972, "b": 7.625, "c": 2.945}, "sites": [["Mn", "4c", 0, 0.1441, 0.25], ["B", "4c", 0, 0.4316, 0.25]], "relaxed_in": "r²SCAN", "starting_structure": "a calculated one from the Materials Cloud three-dimensional crystals database, as copied in the data set Massive Atomic Diversity"}, "values": {"replaces": "Mn", "heat_of_solution_from_its_element_eV": 7.42, "chemical_potential_of_the_replaced_atom_for_that_heat_from_its_element_eV": -0.82, "heat_of_solution_at_saturation_eV": 7.95, "change_of_volume_Å3_per_solute_atom": 16.9}, "ground_state": {"method": "r²SCAN", "program": "dft", "energy_above_hull_meV_per_atom": 11, "magnetic_order": "ferromagnetic"}, "notes_on_the_results": {"notes": ["Its heat of solution on Mn is 7.42 eV, counted from fcc Sr (space group Fm-3m, ferromagnetic in r²SCAN, unlike the real metal; the moments lower that metal by about 8 meV per Sr atom). That is for the growth of the host that favours the solute most, with a chemical potential, counted from the element at 0 K, of −0.82 eV for Mn, in equilibrium with solid MnB₂ from the Materials Project. At saturation the heat on Mn is 7.95 eV, with chemical potentials, counted from the elements at 0 K, of 0.00 eV for Sr and −0.30 eV for Mn, in equilibrium with elemental Sr and solid SrB₆ from the Materials Project. The higher the heat at saturation, the less dissolves there. The other elements' sites weren't calculated, and may be cheaper.", "Relaxing moves the nearest atoms: 7 B by 0.10 to 0.44 Å outwards. The Sr ends 0.28 Å off the site, and as nearest neighbours has 7 B at 2.34 to 2.52 Å and 4 Mn at 2.60 Å. By the cell's stress and the host's bulk modulus, each atom of Sr would swell the crystal by 16.9 Å³, or 203% of a mean atom's volume. For the fixed cell's strain, 0.18 eV has been taken off its energy there. For a large misfit, larger cells changed the heats by up to 0.2 eV in our three tests, and may change them by more. The Sr has next to no moment. It changes the crystal's net moment by −3.73 μB.", "No site between the atoms was calculated. The cell was relaxed again after the Sr had been pushed 0.3 Å off its place, so that no symmetry could hold it. That gained no more than 0.02 eV. A lower form may still have been missed. Zero-point motion and the entropy of vibrations are left out.", "The remaining notes are on the crystal's structure and ground state.", "The crystal lies 11 meV per atom above another structure of this formula, a measured one (COD 4003013) in space group Pnma."]}, "run_times": {"this_property": ["Choice of a supercell: 4 s on 16 vCPUs (AMD EPYC).", "r²SCAN single point (4 atoms, 4,608 k-points, spin-polarised): 39 s on 16 vCPUs (AMD EPYC).", "r²SCAN single point, 3 runs (spin-polarised): from 32 s (4 atoms, 4,608 k-points) to 6.2 min (96 atoms, 192 k-points) on 16 vCPUs (AMD EPYC), summing to 7.3 min.", "r²SCAN relaxation in a fixed cell, 3 runs (96 atoms, 3×3×3 k-mesh, spin-polarised): from 98 s (4 steps) to 4.8 min (6 steps) on 16 vCPUs (AMD EPYC), summing to 9.0 min.", "Together these used 4.5 vCPU-hours.", "Its runs, timed or not, include those on the perfect crystal, but not any shared ones behind its elements' energies and its competing phases."]}}